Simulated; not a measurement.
{"formula": "SrFe2P2", "space_group": "I4/mmm", "property": "orbital make-up of the electronic states", "method": {"name": "r²SCAN, with Löwdin's projections of the states", "program": "our DFT code", "known_error": "In our tests on 61 crystals, our DFT code and VASP agreed within 0.05 eV on a centre and 1 point on a share nine times in ten, but another choice of orbitals often changes a share by 10 to 60% of itself, and typically moves a centre by 0.1 eV, or by 0.3 for an early metal's d and 0.7 for a metal's p."}, "notes": ["Our DFT code projects the states on free atoms' orbitals, made orthogonal by Löwdin's method, and our own script averages over energy, so counts and shares are approximate.", "A shell's centre is the mean energy of the middle 80% of its filled states, over all its element's atoms, and its marks are the means around their 10% and 90% points. Its count includes its share of the bonds, so a formally empty shell has one too.", "Energies are from the Fermi level, and states are counted down to −12 eV, or −17 for P 3p. A shell may have gaps between its marks, so its centre is a mean and needn't be a level. Weight in a distant band can pull a mark far out, and the centre too.", "Densities of states are of both spins, and are converged to about 5%, except beside narrow peaks and in dips. Those at the Fermi level are averaged over about 0.1 eV, so beside a steep edge they take in its tail.", "The rest of the states lies in shells that aren't named, such as most elements' outer s, or in no orbital, as between the atoms. Most metals' empty p shells aren't projected on, so their neighbours' counts and shares take in part of that weight.", "The empty d shell of Sr is projected on for the shares, and not for the counts.", "The d shell of Sr is wide enough to take in part of the neighbours' states, so its weight at the Fermi level can be too high.", "The remaining notes are on the crystal's structure and ground state.", "In square sheets of Fe in tetrahedra, r²SCAN gives moments that are too large, and often a gap. Real crystals with such sheets are mostly metals, with smaller moments or, as in FeSe and LiFeAs, no magnetic order.", "r²SCAN can give a metal moments that are too large, or that the real one lacks, and can choose the wrong order."], "caution": "The crystal's structure or ground state is in some doubt; see the notes after the results.", "values": {"filled_shells": {"Fe 3d": {"electrons_per_atom": 6.8, "centre_eV": -2.78, "lower_mark_eV": -4.9, "upper_mark_eV": -0.7}, "P 3p": {"electrons_per_atom": 4.2, "centre_eV": -3.9, "lower_mark_eV": -5.7, "upper_mark_eV": -1.3}}, "states_at_the_fermi_level_per_eV_per_atom": 0.14, "mean_states_per_eV_per_atom_in_ranges_from_the_fermi_level": {"−1.5 to 0 eV": 0.69, "−0.3 to 0 eV": 0.13, "0 to 0.3 eV": 0.2, "0 to 1.5 eV": 0.66}, "shares_at_the_fermi_level_percent": {"Fe 3d": 67, "Sr 4d": 14, "P 3p": 9, "the rest": 10}, "states_at_the_fermi_level_per_eV_per_atom_of_its_element": {"Sr 4d": 0.097, "Fe 3d": 0.23, "P 3p": 0.03}}, "structure": {"cell": {"a": 3.846, "c": 11.981}, "sites": [["Sr", "2a", 0, 0, 0], ["Fe", "4d", 0, 0.5, 0.25], ["P", "4e", 0, 0, 0.3536]], "relaxed_in": "r²SCAN", "starting_structure": "a calculated one from the Materials Project"}, "ground_state": {"method": "r²SCAN", "program": "our DFT code", "energy_above_hull_meV_per_atom": 0, "magnetic_order": "antiferromagnetic"}, "notes_on_the_results": {"notes": ["Within 1.5 eV of the Fermi level the density of states, per eV and atom and averaged over about 0.1 eV, is highest (1.18) at −1.05 eV. It stays above half of that from −1.33 to −0.38 eV. Within 1.5 eV of the Fermi level it is lowest (0.11) at −0.10 eV.", "The remaining notes are on the crystal's structure and ground state.", "In its magnetic order, a distortion strains the crystal by up to 1.6%, which is averaged out in the structure that is given."]}, "run_times": {"this_property": ["Our DFT code, r²SCAN single point with density of states, 2 runs (10 atoms, 7×7×7 k-mesh, 2,028-point k-mesh for the density of states, spin-polarised): 76 to 77 s each on 16 vCPUs.", "Of these, the runs added for the analysis of the shells used 20 vCPU-minutes.", "Of these, the runs added for the analysis of the Fermi level used 21 vCPU-minutes."]}}